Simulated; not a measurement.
{"material": "amorphous Al₅₈B₂₈P₁₄ oxide", "family": "silicate glasses and oxynitrides", "design": {"base": "Al", "second": "P", "second_percent": 14, "third": "B", "third_percent": 28, "fourth": null, "fourth_percent": 0, "nitrogen": 0}, "nominal_atomic_percent": {"Al": 21.97, "B": 10.61, "O": 62.12, "P": 5.3}, "method": "One cell of this glass, which learned potentials quenched from the melt and DFT then relaxed. One cell's values scatter about the glass's. Springs kept the hot anions from pairing. So fast a quench leaves more disorder than a real glass has, and the composition may really crystallise or unmix. VASP then calculated the cells in r²SCAN+rVV10 at one k-point, without spin. A cell counts as relaxed if no force is over 0.15 eV/Å. A learned potential proposes how the ions follow a strain or a field, and directions in which it slides are pinned. That can leave one cell's modulus a fifth too high. The moduli are Voigt's averages, an upper bound. Neighbours are counted within 1.32 times the cation's usual distance to its three nearest anions, and their means are over the cations. The mean bond length averages each kind of bond's median. The formation energy is from the elements' crystals and molecules, whose runs had their own cutoff and k-meshes, with no correction. The electrons' responses are plain r²SCAN's. The spectrum is of independent electrons on a finer mesh, with the empty bands raised by HSE06's shift. Tauc's line is fitted where α is 30,000 to 200,000 per cm, and no gap is given where it ends well below the cells' lowest transitions. The index is at 633 nm, from ε∞ in a finite field, with that spectrum's dispersion.", "check_against_measurements": {"summary": "Against measurements on dense films and bulk glasses of oxides and oxynitrides, this method's mean error, and its root-mean-square error in a change, were: density 1% low and 5% (45 cases); Young's modulus 18% low and 21% (29 cases); index 1% high and 3% (34 cases); dielectric constant κ 3% low and 37% (76 cases); Tauc gap 13% low and 23% (31 cases, and 1 with no value). Over amorphous materials of all sorts, they were 1% high and 2% for 50 bond lengths, and 1% high and 13% for 53 coordination numbers. No formation energy or thermal conductivity was compared.", "properties": {"density": {"bar": "met", "least_change_taken_as_resolved": "12%"}, "Young's modulus": {"bar": "missed, with an error in a change of 21% (23% among films), against a bar of 11% and 64% for predicting no change", "least_change_taken_as_resolved": "26%"}, "refractive index": {"bar": "missed, with an error in a change of 4.1% among films, against a bar of 3.5% and 19% for predicting no change", "least_change_taken_as_resolved": "7%"}, "dielectric constant κ": {"bar": "missed, with an error in a change of 37% (45% among films), against a bar of 15% and 90% for predicting no change", "least_change_taken_as_resolved": "45%"}, "Tauc gap": {"bar": "missed, with an error in a change of 23%, against a bar of 9% and 39% for predicting no change", "least_change_taken_as_resolved": "26%"}, "mean bond length": {"bar": "missed, with an error in a change of 2.7% among films, against a bar of 2% and 22% for predicting no change", "least_change_taken_as_resolved": "4%"}, "mean coordination number": {"bar": "missed, with an error in a change of 13% (15% among films), against a bar of 10% and 69% for predicting no change", "least_change_taken_as_resolved": "17%"}}}, "atoms_in_the_cell": {"Al": 22, "B": 11, "O": 62, "P": 5}, "density_g_per_cm3": 2.63, "youngs_modulus_gpa": 93.947, "mean_coordination": 4.0, "mean_bond_length_angstrom": 1.667, "formation_energy_ev_per_atom": -2.892, "static_dielectric_constant": 5.647, "refractive_index": 1.57, "tauc_gap_ev": 6.643, "bulk_modulus_gpa": 59.337, "shear_modulus_gpa": 38.001, "electronic_dielectric_constant": 2.436, "hse06_gap_between_levels_at_gamma_ev": 6.148, "failures": [], "structure_from_the_learned_potential": {"cubic_cell_side_angstrom": 10.546, "positions_angstrom": {"Al": [[0.196, 4.267, 2.379], [6.296, 10.458, 7.599], [9.736, 4.256, 7.846], [7.599, 1.514, 1.424], [4.137, 1.009, 4.645], [0.655, 7.413, 1.933], [2.935, 5.497, 1.74], [5.611, 4.135, 0.802], [7.602, 8.1, 9.183], [6.151, 2.791, 3.866], [0.421, 4.969, 10.321], [5.175, 10.198, 10.112], [1.657, 8.109, 7.004], [3.541, 4.095, 9.487], [8.153, 3.007, 9.911], [0.089, 1.676, 0.592], [7.312, 10.276, 4.023], [3.14, 3.99, 4.062], [3.473, 8.624, 1.7], [5.571, 6.147, 6.195], [0.734, 0.19, 8.288], [5.709, 7.484, 0.848]], "B": [[3.65, 1.899, 0.806], [8.371, 3.3, 3.828], [10.465, 8.021, 4.746], [7.245, 9.745, 1.361], [3.515, 4.484, 6.498], [5.322, 5.462, 2.83], [5.967, 7.772, 3.411], [8.091, 2.094, 7.547], [1.757, 5.293, 7.771], [5.766, 5.981, 9.056], [8.982, 0.192, 6.305]], "O": [[4.936, 5.844, 1.266], [4.449, 8.643, 0.158], [7.243, 2.481, 8.507], [6.596, 6.74, 9.919], [0.127, 6.648, 9.518], [9.255, 7.508, 5.282], [0.041, 7.94, 3.416], [7.197, 8.458, 0.999], [0.488, 0.934, 2.201], [5.919, 4.176, 2.587], [2.438, 7.205, 1.879], [4.05, 0.769, 0.296], [5.968, 0.927, 4.195], [3.41, 2.537, 8.595], [3.328, 8.659, 7.017], [10.051, 0.097, 7.079], [0.851, 8.529, 5.565], [2.386, 5.039, 0.006], [9.186, 8.694, 9.675], [6.75, 8.641, 4.024], [8.908, 1.636, 0.256], [4.118, 3.181, 0.502], [9.36, 5.585, 6.838], [7.231, 6.211, 5.772], [2.499, 9.959, 2.174], [0.772, 0.98, 9.763], [2.637, 1.916, 1.739], [4.778, 4.619, 6.077], [6.214, 6.419, 3.34], [1.886, 4.386, 2.847], [4.997, 8.204, 2.475], [3.986, 5.378, 3.322], [2.512, 4.1, 5.697], [5.693, 9.37, 6.425], [0.294, 3.413, 0.817], [4.625, 7.395, 5.355], [7.986, 10.381, 2.332], [6.884, 2.997, 0.541], [9.232, 2.71, 7.218], [7.764, 0.799, 7.007], [3.891, 9.747, 4.799], [8.17, 7.671, 7.553], [8.715, 10.406, 5.06], [5.508, 6.519, 7.887], [2.324, 0.516, 7.598], [1.48, 6.429, 7.189], [9.198, 4.352, 9.535], [6.488, 0.195, 0.73], [6.557, 9.501, 9.03], [0.611, 8.539, 0.548], [0.88, 4.435, 8.396], [2.336, 1.084, 4.018], [3.13, 4.899, 7.839], [0.087, 5.807, 1.455], [0.904, 8.857, 8.57], [4.338, 2.699, 3.991], [9.57, 3.851, 3.561], [5.266, 4.787, 9.565], [7.479, 3.506, 4.833], [7.786, 2.353, 2.928], [4.202, 1.554, 6.373], [4.775, 0.458, 8.425]], "P": [[1.953, 0.775, 2.588], [4.361, 8.805, 5.888], [0.052, 8.136, 9.737], [3.603, 1.31, 7.747], [8.502, 6.748, 6.371]]}}, "structure_relaxed_by_dft": {"cubic_cell_side_angstrom": 10.549, "positions_angstrom": {"Al": [[0.188, 4.277, 2.372], [6.302, 10.455, 7.603], [9.743, 4.26, 7.845], [7.595, 1.51, 1.426], [4.125, 1.011, 4.652], [0.663, 7.416, 1.935], [2.932, 5.49, 1.734], [5.616, 4.138, 0.801], [7.613, 8.104, 9.174], [6.14, 2.786, 3.867], [0.42, 4.969, 10.313], [5.179, 10.203, 10.111], [1.668, 8.117, 7.016], [3.549, 4.095, 9.485], [8.151, 3.007, 9.915], [0.085, 1.677, 0.599], [7.309, 10.279, 4.033], [3.125, 3.987, 4.051], [3.474, 8.624, 1.697], [5.579, 6.153, 6.182], [0.732, 0.183, 8.301], [5.709, 7.484, 0.836]], "B": [[3.657, 1.903, 0.812], [8.367, 3.302, 3.833], [10.484, 8.038, 4.751], [7.247, 9.739, 1.367], [3.524, 4.487, 6.487], [5.321, 5.457, 2.836], [5.961, 7.774, 3.422], [8.087, 2.1, 7.544], [1.769, 5.297, 7.771], [5.765, 5.982, 9.046], [8.984, 0.185, 6.315]], "O": [[4.954, 5.847, 1.265], [4.452, 8.647, 0.155], [7.237, 2.486, 8.51], [6.598, 6.751, 9.907], [0.124, 6.646, 9.515], [9.271, 7.511, 5.289], [0.059, 7.957, 3.416], [7.201, 8.451, 1.003], [0.494, 0.929, 2.2], [5.921, 4.171, 2.593], [2.444, 7.201, 1.872], [4.069, 0.778, 0.295], [5.96, 0.925, 4.194], [3.433, 2.535, 8.606], [3.336, 8.67, 7.024], [10.049, 0.092, 7.099], [0.86, 8.545, 5.582], [2.388, 5.038, 10.549], [9.195, 8.69, 9.673], [6.737, 8.652, 4.033], [8.908, 1.643, 0.261], [4.116, 3.193, 0.514], [9.362, 5.593, 6.847], [7.241, 6.226, 5.775], [2.511, 9.963, 2.178], [0.768, 0.964, 9.782], [2.641, 1.909, 1.748], [4.789, 4.621, 6.059], [6.202, 6.416, 3.363], [1.878, 4.385, 2.839], [4.996, 8.2, 2.474], [3.977, 5.368, 3.309], [2.509, 4.107, 5.69], [5.694, 9.373, 6.43], [0.297, 3.415, 0.813], [4.627, 7.404, 5.356], [7.979, 10.383, 2.343], [6.885, 2.997, 0.543], [9.23, 2.72, 7.212], [7.763, 0.796, 7.014], [3.892, 9.755, 4.808], [8.177, 7.684, 7.547], [8.713, 10.406, 5.067], [5.503, 6.515, 7.874], [2.324, 0.524, 7.627], [1.502, 6.439, 7.198], [9.201, 4.35, 9.536], [6.493, 0.191, 0.725], [6.565, 9.503, 9.035], [0.617, 8.531, 0.542], [0.882, 4.44, 8.398], [2.329, 1.074, 4.023], [3.141, 4.889, 7.834], [0.083, 5.814, 1.447], [0.906, 8.854, 8.577], [4.326, 2.697, 3.988], [9.568, 3.851, 3.551], [5.27, 4.787, 9.565], [7.469, 3.505, 4.84], [7.776, 2.352, 2.93], [4.185, 1.558, 6.377], [4.776, 0.452, 8.424]], "P": [[1.958, 0.769, 2.592], [4.364, 8.812, 5.893], [0.053, 8.129, 9.738], [3.606, 1.31, 7.756], [8.513, 6.757, 6.373]]}}, "run_times": ["melt and quench on the learned potential PET-MAD-S 1.6 (with VASP's single points, to correct its pressure), 6 runs (100 to 101 atoms): 2,399 to 7,312 s each on 4 vCPUs (AMD EPYC, Intel Xeon).", "r²SCAN+rVV10 relaxation in VASP, 6 runs (100 to 101 atoms): 185 to 355 s each on 16 vCPUs (AMD EPYC, Intel Xeon).", "r²SCAN response to a field in VASP, 4 runs (100 to 101 atoms): 563 to 1,206 s each on 16 vCPUs (AMD EPYC, Intel Xeon).", "r²SCAN response to a field in VASP (again, by damped steps, as the Born charges had missed their sum rule) (100 atoms): 1,402 s on 16 vCPUs (Intel Xeon).", "r²SCAN+rVV10 force constants in VASP, 4 runs (100 to 101 atoms): 423 to 551 s each on 16 vCPUs (AMD EPYC, Intel Xeon).", "r²SCAN+rVV10 elastic constants in VASP, 5 runs (100 to 101 atoms): 649 to 1,069 s each on 16 vCPUs (AMD EPYC, Intel Xeon).", "HSE06 levels in VASP, 4 runs (100 to 101 atoms): 126 to 149 s each on 16 vCPUs (AMD EPYC).", "r²SCAN optical spectrum in VASP, 4 runs (100 to 101 atoms): 289 to 556 s each on 16 vCPUs (AMD EPYC, Intel Xeon).", "r²SCAN+rVV10 elastic constants in VASP, with no result: 541 s on 16 vCPUs (Intel Xeon)."]}